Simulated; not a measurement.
{"material": "amorphous Sr₀.₈Nb₀.₂O₁.₃ on GaN", "family": "amorphous insulators on GaN and silicon carbide", "design": {"channel": "GaN", "host": "Sr", "guest": "Nb", "share": 0.2, "nitrogen": 0}, "what": "one cell of amorphous Sr₀.₈Nb₀.₂O₁.₃", "formula": "Nb8Sr32O52", "method": "Quenched from the melt with the learned potential PET-MAD, which also gave the vibrations, and relaxed with its cell in r²SCAN (our DFT code). The gap with vibrations is from one snapshot, so its difference from the gap at rest is noisy. A gap is at Γ. It passes over one filled level for every 20 anions, and up to as many empty ones that are spread over fewer than ten atoms. Our DFT code is version 0.2.0, and VASP is version 6.6.1, in our patched build r10. PET-MAD gives forces in two ways, as the gradient of its energy and by a quicker direct prediction, which needn't agree with it. This cell was quenched with the gradient, and the glasses in the method's own check against measurements with the direct forces. The optical permittivity is from r²SCAN in VASP.", "check_against_measurements": {"summary": "Barriers for holes were compared with 18 photoemission values from three groups, mostly of simple oxides on GaN. A change of insulator within one group's values was 0.63 eV off, against 1.03 eV for predicting no change, but among the metal oxides alone it was hardly better than predicting no change. Barriers for electrons failed the same check (1.6 eV off, no better than no change), and oxynitrides, the interface's own dipole and the other properties are unchecked.", "properties": {"barrier for holes": {"bar": "missed, with an error in a change of 0.63 eV, where 0.5 was allowed and predicting no change gives 1.03", "least_change_taken_as_resolved": "0.65 eV"}}, "failed": {"barrier for electrons": "an error in a change of 1.63 eV, against a bar of 0.50 and 1.60 for predicting no change"}}, "known_limit": "Against 12 measured cases on GaN and SiC, ten of this method's conduction edges were within about 0.8 eV, as often high as low. MgO's was about 3 eV too low, and that of an oxide of Al and Ti 1.5 eV too high. So a change in the barrier for electrons between insulators was no better than predicting none.", "caveats": ["By our own rule, a cell is partly crystallised if its cations' strongest Bragg peak is over half a perfect crystal's. Glassy ones have 0.15 to 0.4 of it, and some lie between.", "The hybrid's gaps of these glasses can miss those of real films by about 2 eV either way. Silica's is 9.9 eV against a measured 8.9 (Afanas'ev and Stesmans, 2000), and MgO's barriers on GaN are 2.3 eV for holes and 0.1 for electrons, against a measured 1.2 and 2.8 (Supardan and colleagues, 2019)."], "quench_ps": 13.8, "partly_crystallised": false, "density_g_cm3": 4.094, "optical_permittivity_zz": 3.128, "gap_ev": {"r2scan": 2.598, "hse06": 3.503, "dielectric_dependent_pbe0": 4.79, "dielectric_dependent_pbe0_with_vibrations": 4.884}, "cations": {"Nb": {"anions_around": 4.625, "median_bond_angstrom": 1.896}, "Sr": {"anions_around": 5.438, "median_bond_angstrom": 2.516}}, "largest_force_left_ev_angstrom": 0.037, "structure_from_learned_potential": {"lattice_angstrom": [[12.175, 0.0, 0.0], [0.0, 12.175, 0.0], [0.0, 0.0, 12.175]], "sites_fractional": [["Sr", 0.3245, 0.0605, 0.6924], ["O", 0.9964, 0.5826, 0.827], ["O", 0.5016, 0.9969, 0.7512], ["Nb", 0.8552, 0.1816, 0.6494], ["Sr", 0.6265, 0.5409, 0.0976], ["O", 0.3251, 0.0576, 0.5012], ["Sr", 0.3377, 0.1076, 0.1238], ["O", 0.4154, 0.0015, 0.2697], ["O", 0.9086, 0.0184, 0.284], ["O", 0.0197, 0.7812, 0.6086], ["Sr", 0.8598, 0.0191, 0.9465], ["Sr", 0.504, 0.1217, 0.4034], ["Sr", 0.0463, 0.2476, 0.9042], ["O", 0.4207, 0.4088, 0.7187], ["Sr", 0.8565, 0.4552, 0.7164], ["Sr", 0.6144, 0.3241, 0.591], ["O", 0.7075, 0.1367, 0.602], ["Sr", 0.747, 0.7448, 0.9128], ["Nb", 0.5214, 0.9911, 0.9043], ["O", 0.508, 0.7277, 0.3165], ["O", 0.3452, 0.7602, 0.1732], ["Sr", 0.6964, 0.9594, 0.6888], ["O", 0.7811, 0.8107, 0.5576], ["O", 0.5295, 0.127, 0.9748], ["O", 0.9334, 0.2728, 0.7495], ["O", 0.9103, 0.1768, 0.0446], ["O", 0.6803, 0.9864, 0.1713], ["Nb", 0.3729, 0.641, 0.2728], ["Sr", 0.5729, 0.39, 0.332], ["Sr", 0.0446, 0.1385, 0.1813], ["Sr", 0.382, 0.6993, 0.9728], ["Sr", 0.6591, 0.6673, 0.4212], ["O", 0.4547, 0.8862, 0.99], ["O", 0.5724, 0.6504, 0.935], ["Sr", 0.8421, 0.181, 0.3928], ["O", 0.9039, 0.5924, 0.5718], ["O", 0.8422, 0.0694, 0.7607], ["Sr", 0.1124, 0.6447, 0.4532], ["Sr", 0.1087, 0.4286, 0.2587], ["Sr", 0.3048, 0.894, 0.3947], ["O", 0.8816, 0.8276, 0.7778], ["O", 0.8272, 0.5741, 0.0188], ["O", 0.667, 0.9398, 0.8966], ["Sr", 0.2774, 0.24, 0.3941], ["O", 0.0597, 0.039, 0.8895], ["O", 0.9444, 0.3055, 0.2862], ["O", 0.318, 0.055, 0.9075], ["O", 0.2047, 0.2496, 0.193], ["O", 0.117, 0.8317, 0.3533], ["Sr", 0.8709, 0.4579, 0.4144], ["Sr", 0.572, 0.3147, 0.9027], ["Sr", 0.3464, 0.3893, 0.1409], ["O", 0.4518, 0.3016, 0.4736], ["O", 0.9957, 0.5743, 0.3248], ["O", 0.2074, 0.3494, 0.8352], ["O", 0.1973, 0.923, 0.7606], ["O", 0.3141, 0.6568, 0.4157], ["Nb", 0.975, 0.5558, 0.9756], ["Sr", 0.6119, 0.1787, 0.1558], ["Sr", 0.5142, 0.8674, 0.184], ["Sr", 0.1377, 0.7256, 0.7799], ["Sr", 0.5818, 0.5649, 0.7393], ["O", 0.4073, 0.434, 0.955], ["O", 0.6695, 0.2204, 0.337], ["O", 0.5807, 0.5207, 0.5296], ["O", 0.0098, 0.4147, 0.0197], ["O", 0.7622, 0.6464, 0.7391], ["O", 0.8657, 0.8556, 0.0864], ["O", 0.9454, 0.0926, 0.5573], ["O", 0.6733, 0.3981, 0.7644], ["O", 0.652, 0.352, 0.0731], ["Sr", 0.3721, 0.4763, 0.5237], ["Nb", 0.3218, 0.4453, 0.8283], ["Nb", 0.8677, 0.7253, 0.6504], ["Sr", 0.1502, 0.797, 0.1534], ["O", 0.2028, 0.8099, 0.9504], ["O", 0.7366, 0.5372, 0.2814], ["O", 0.8265, 0.3158, 0.5584], ["O", 0.256, 0.5615, 0.2003], ["O", 0.4459, 0.2474, 0.2311], ["O", 0.4694, 0.5236, 0.2263], ["Sr", 0.844, 0.3448, 0.1211], ["Nb", 0.8112, 0.9244, 0.2107], ["O", 0.0406, 0.6538, 0.0662], ["Nb", 0.1941, 0.965, 0.9251], ["Sr", 0.9583, 0.8925, 0.4413], ["Sr", 0.0123, 0.9663, 0.7081], ["Sr", 0.8788, 0.6577, 0.2074], ["O", 0.2894, 0.5962, 0.8097], ["O", 0.1716, 0.9924, 0.0829], ["O", 0.7955, 0.8123, 0.3112], ["O", 0.2076, 0.4181, 0.4323]]}, "structure_after_r2scan": {"lattice_angstrom": [[12.111, -0.041, 0.386], [-0.041, 12.115, -0.556], [0.386, -0.556, 12.144]], "sites_fractional": [["Sr", 0.3385, 0.0978, 0.7061], ["O", 0.0163, 0.5686, 0.8318], ["O", 0.5013, 0.991, 0.7494], ["Nb", 0.8541, 0.1884, 0.654], ["Sr", 0.6232, 0.5538, 0.1112], ["O", 0.3068, 0.0841, 0.515], ["Sr", 0.3338, 0.0959, 0.1339], ["O", 0.3853, 0.9843, 0.2739], ["O", 0.9031, 0.0206, 0.2763], ["O", 0.025, 0.7987, 0.5892], ["Sr", 0.8648, 0.0104, 0.9359], ["Sr", 0.482, 0.1305, 0.3892], ["Sr", 0.039, 0.2487, 0.8997], ["O", 0.4535, 0.279, 0.741], ["Sr", 0.8583, 0.4657, 0.7202], ["Sr", 0.6048, 0.3185, 0.588], ["O", 0.7046, 0.1483, 0.6271], ["Sr", 0.7472, 0.7448, 0.9197], ["Nb", 0.5149, 0.9887, 0.9019], ["O", 0.5271, 0.7109, 0.2718], ["O", 0.3496, 0.7368, 0.1524], ["Sr", 0.6951, 0.9659, 0.6862], ["O", 0.7903, 0.8151, 0.5612], ["O", 0.5351, 0.1237, 0.9843], ["O", 0.9156, 0.2847, 0.7658], ["O", 0.8941, 0.1802, 0.0444], ["O", 0.657, 0.9987, 0.2255], ["Nb", 0.3737, 0.6372, 0.2633], ["Sr", 0.565, 0.4001, 0.3436], ["Sr", 0.0346, 0.142, 0.1704], ["Sr", 0.3825, 0.6892, 0.9555], ["Sr", 0.6458, 0.6797, 0.4149], ["O", 0.4465, 0.8831, 0.9836], ["O", 0.5738, 0.6528, 0.9468], ["Sr", 0.8364, 0.1877, 0.3956], ["O", 0.9277, 0.5961, 0.5816], ["O", 0.8544, 0.0663, 0.7534], ["Sr", 0.1129, 0.6484, 0.4434], ["Sr", 0.1053, 0.4242, 0.2638], ["Sr", 0.2817, 0.9063, 0.4165], ["O", 0.9199, 0.8164, 0.7872], ["O", 0.835, 0.5713, 0.021], ["O", 0.6637, 0.9353, 0.8869], ["Sr", 0.2501, 0.259, 0.4242], ["O", 0.0674, 0.0442, 0.8882], ["O", 0.9347, 0.3093, 0.2867], ["O", 0.3279, 0.0517, 0.9126], ["O", 0.202, 0.2445, 0.2107], ["O", 0.1113, 0.835, 0.3434], ["Sr", 0.8575, 0.4657, 0.4215], ["Sr", 0.5972, 0.3051, 0.8957], ["Sr", 0.3548, 0.3682, 0.1417], ["O", 0.4287, 0.3237, 0.48], ["O", 0.9839, 0.5731, 0.3269], ["O", 0.222, 0.2958, 0.8058], ["O", 0.2075, 0.9238, 0.752], ["O", 0.3252, 0.6831, 0.4118], ["Nb", 0.9865, 0.5554, 0.9809], ["Sr", 0.6295, 0.1858, 0.1547], ["Sr", 0.5063, 0.8636, 0.1701], ["Sr", 0.1149, 0.7346, 0.7699], ["Sr", 0.5807, 0.5776, 0.7369], ["O", 0.4022, 0.405, 0.9477], ["O", 0.6601, 0.2366, 0.3645], ["O", 0.5755, 0.5342, 0.5269], ["O", 0.0223, 0.4193, 0.0292], ["O", 0.762, 0.6636, 0.7331], ["O", 0.8273, 0.8626, 0.0811], ["O", 0.9472, 0.0994, 0.5485], ["O", 0.6678, 0.4153, 0.7568], ["O", 0.6532, 0.3588, 0.078], ["Sr", 0.3626, 0.5072, 0.5311], ["Nb", 0.3503, 0.3784, 0.8079], ["Nb", 0.878, 0.7346, 0.6481], ["Sr", 0.1633, 0.8111, 0.1483], ["O", 0.2069, 0.807, 0.931], ["O", 0.7367, 0.5396, 0.2845], ["O", 0.8359, 0.3168, 0.5649], ["O", 0.2548, 0.549, 0.2111], ["O", 0.4525, 0.2327, 0.2311], ["O", 0.4625, 0.5068, 0.2321], ["Sr", 0.8424, 0.3635, 0.1287], ["Nb", 0.7915, 0.9294, 0.221], ["O", 0.043, 0.6673, 0.07], ["Nb", 0.1997, 0.9641, 0.9151], ["Sr", 0.9496, 0.9015, 0.4358], ["Sr", 0.0348, 0.9839, 0.6917], ["Sr", 0.8824, 0.6621, 0.2164], ["O", 0.3594, 0.5179, 0.7469], ["O", 0.1638, 0.993, 0.0758], ["O", 0.7883, 0.8207, 0.3182], ["O", 0.1928, 0.4502, 0.4458]]}, "run_times": ["r²SCAN and HSE06 on the channel's crystal in our DFT code (4 atoms): 11 s on 16 vCPUs (Intel Xeon).", "melt and quench of the insulator on the channel with PET-MAD, 10 runs (292 atoms): 1,254 to 6,199 s each on 16 vCPUs (AMD EPYC).", "r²SCAN relaxation of the stack in our DFT code, 10 runs (382 atoms): 748 to 1,547 s each on 16 vCPUs (Intel Xeon).", "melt, quench and vibrations of the glass with PET-MAD, on its energy's gradient, 6 runs (92 atoms): 2,412 to 2,816 s each on 4 vCPUs (AMD EPYC).", "r²SCAN relaxation of the glass in our DFT code, 6 runs (92 atoms): 139 to 816 s each on 16 vCPUs (AMD EPYC, Intel Xeon).", "levels of the glass in our DFT code, once with HSE06 and twice with dielectric-dependent PBE0, 6 runs (92 atoms): 208 to 724 s each on 16 vCPUs (AMD EPYC, Intel Xeon)."]}